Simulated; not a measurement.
{"formula": "Y4SnPS2", "space_group": "P2/m", "property": "orbital make-up of the electronic states", "method": {"name": "r²SCAN, with Löwdin's projections of the states", "program": "our DFT code", "known_error": "In our tests on 61 crystals, our DFT code and VASP agreed within 0.05 eV on a centre and 1 point on a share nine times in ten, but another choice of orbitals often changes a share by 10 to 60% of itself, and typically moves a centre by 0.1 eV, or by 0.3 for an early metal's d and 0.7 for a metal's p."}, "notes": ["Our DFT code projects the states on free atoms' orbitals, made orthogonal by Löwdin's method, and our own script averages over energy, so counts and shares are approximate.", "A shell's centre is the mean energy of the middle 80% of its filled states, over all its element's atoms, and its marks are the means around their 10% and 90% points. Its count includes its share of the bonds, so a formally empty shell has one too.", "Energies are from the Fermi level, and states are counted down to −17 eV. A shell may have gaps between its marks, so its centre is a mean and needn't be a level. Weight in a distant band can pull a mark far out, and the centre too.", "Densities of states are of both spins, and are converged to about 5%, except beside narrow peaks and in dips. Those at the Fermi level are averaged over about 0.1 eV, so beside a steep edge they take in its tail.", "The rest of the states lies in shells that aren't named, such as most elements' outer s, or in no orbital, as between the atoms. Most metals' empty p shells aren't projected on, so their neighbours' counts and shares take in part of that weight.", "The d shell of Y is wide enough to take in part of the neighbours' states, so its weight in the filled states and at the Fermi level can be too high.", "These states are calculated without spin–orbit coupling, which would split Sn 5p."], "structure": {"cell": {"a": 7.041, "b": 4.072, "c": 7.097, "beta": 109.6}, "sites": [["Y", "2m", 0.2477, 0, 0.7396], ["Y", "2n", 0.2572, 0.5, 0.2634], ["Sn", "1a", 0, 0, 0], ["P", "1f", 0, 0.5, 0.5], ["S", "1e", 0.5, 0.5, 0], ["S", "1g", 0.5, 0, 0.5]], "relaxed_in": "r²SCAN", "starting_structure": "a calculated one from the Alexandria database"}, "values": {"filled_shells": {"Y 4d": {"electrons_per_atom": 2.0, "centre_eV": null, "lower_mark_eV": null, "upper_mark_eV": -0.7}, "Sn 5s": {"electrons_per_atom": 1.3, "centre_eV": -7.52, "lower_mark_eV": -7.9, "upper_mark_eV": -5.9}, "Sn 5p": {"electrons_per_atom": 3.1, "centre_eV": -1.78, "lower_mark_eV": -3.8, "upper_mark_eV": -0.9}, "P 3p": {"electrons_per_atom": 4.0, "centre_eV": -3.17, "lower_mark_eV": -4.1, "upper_mark_eV": -2.2}, "S 3p": {"electrons_per_atom": 4.7, "centre_eV": -4.99, "lower_mark_eV": -5.8, "upper_mark_eV": -3.8}}, "states_at_the_fermi_level_per_eV_per_atom": 0.29, "mean_states_per_eV_per_atom_in_ranges_from_the_fermi_level": {"−1.5 to 0 eV": 0.3, "−0.3 to 0 eV": 0.26, "0 to 0.3 eV": 0.34, "0 to 1.5 eV": 0.44}, "shares_at_the_fermi_level_percent": {"Y 4d": 73, "Sn 5p": 12, "S 3p": 5, "P 3p": 3, "the rest": 6}, "states_at_the_fermi_level_per_eV_per_atom_of_its_element": {"Y 4d": 0.42, "Sn 5s": 0.002, "Sn 5p": 0.28, "P 3p": 0.064, "S 3p": 0.062}}, "ground_state": {"method": "r²SCAN", "program": "our DFT code", "energy_above_hull_meV_per_atom": 76, "magnetic_order": "none"}, "notes_on_the_results": {"notes": ["Part of Y 4d lies far down, among the s bands, which pull its lower mark down to −9.0 eV, and can pull its centre too, which comes out at −3.33 eV, so neither is given as a value.", "Within 1.5 eV of the Fermi level the density of states, per eV and atom and averaged over about 0.1 eV, is highest (0.67) at −1.35 eV. It stays above half of that from −2.08 to −1.12 eV, which reaches beyond those 1.5 eV. Within 1.5 eV of the Fermi level it is lowest (0.14) at −0.40 eV."]}, "run_times": {"this_property": ["Our DFT code, r²SCAN single point with density of states (8 atoms, 324 k-points, 1,600-point k-mesh for the density of states): 27 s on 16 vCPUs (AMD EPYC)."]}}